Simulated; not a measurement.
{"formula": "LuPdGa2", "space_group": "Cmcm", "property": "orbital make-up of the electronic states", "method": {"name": "r²SCAN, with Löwdin's projections of the states", "program": "our DFT code", "known_error": "In our tests on 61 crystals, our DFT code and VASP agreed within 0.05 eV on a centre and 1 point on a share nine times in ten, but another choice of orbitals often changes a share by 10 to 60% of itself, and typically moves a centre by 0.1 eV, or by 0.3 for an early metal's d and 0.7 for a metal's p."}, "notes": ["Our DFT code projects the states on free atoms' orbitals, made orthogonal by Löwdin's method, and our own script averages over energy, so counts and shares are approximate.", "A shell's centre is the mean energy of the middle 80% of its filled states, over all its element's atoms, and its marks are the means around their 10% and 90% points. Its count includes its share of the bonds, so a formally empty shell has one too.", "Energies are from the Fermi level, and states are counted down to −12 eV, or −17 for Lu 5d, Ga 4s and Ga 4p. A shell may have gaps between its marks, so its centre is a mean and needn't be a level. Weight in a distant band can pull a mark far out, and the centre too.", "Densities of states are of both spins, and are converged to about 5%, except beside narrow peaks and in dips. Those at the Fermi level are averaged over about 0.1 eV, so beside a steep edge they take in its tail.", "The rest of the states lies in shells that aren't named, such as most elements' outer s, or in no orbital, as between the atoms. Most metals' empty p shells aren't projected on, so their neighbours' counts and shares take in part of that weight.", "The d shell of Lu is wide enough to take in part of the neighbours' states, so its weight in the filled states and at the Fermi level can be too high.", "r²SCAN puts Lu's filled 4f levels too high, so their centre is too shallow.", "These states are calculated without spin–orbit coupling, which would split Lu 4f."], "structure": {"cell": {"a": 4.34, "b": 9.961, "c": 6.525}, "sites": [["Lu", "4c", 0, 0.0862, 0.25], ["Pd", "4c", 0, 0.798, 0.25], ["Ga", "8f", 0, 0.3725, 0.0529]], "relaxed_in": "r²SCAN", "starting_structure": "a calculated one from the Materials Project"}, "values": {"filled_shells": {"Lu 5d": {"electrons_per_atom": 2.1, "centre_eV": -2.81, "lower_mark_eV": -7.4, "upper_mark_eV": -0.3}, "Lu 4f": {"electrons_per_atom": 14.0, "centre_eV": -5.08, "lower_mark_eV": -5.1, "upper_mark_eV": -5.0}, "Pd 4d": {"electrons_per_atom": 9.2, "centre_eV": -3.7, "lower_mark_eV": -5.1, "upper_mark_eV": -2.2}, "Ga 4s": {"electrons_per_atom": 1.0, "centre_eV": -6.87, "lower_mark_eV": -9.3, "upper_mark_eV": -2.1}, "Ga 4p": {"electrons_per_atom": 2.3, "centre_eV": -3.12, "lower_mark_eV": -7.3, "upper_mark_eV": -0.6}}, "states_at_the_fermi_level_per_eV_per_atom": 0.34, "mean_states_per_eV_per_atom_in_ranges_from_the_fermi_level": {"−1.5 to 0 eV": 0.51, "−0.3 to 0 eV": 0.39, "0 to 0.3 eV": 0.28, "0 to 1.5 eV": 0.3}, "shares_at_the_fermi_level_percent": {"Lu 5d": 43, "Ga 4p": 36, "Pd 4d": 12, "Ga 4s": 4, "the rest": 6}, "states_at_the_fermi_level_per_eV_per_atom_of_its_element": {"Lu 5d": 0.58, "Lu 4f": 0.002, "Pd 4d": 0.16, "Ga 4s": 0.026, "Ga 4p": 0.24}}, "ground_state": {"method": "r²SCAN", "program": "our DFT code", "energy_above_hull_meV_per_atom": 0, "magnetic_order": "none"}, "notes_on_the_results": {"notes": ["Within 1.5 eV of the Fermi level the density of states, per eV and atom and averaged over about 0.1 eV, is highest (0.64) at −1.30 eV. Within 1.5 eV of the Fermi level it is lowest (0.18) at +0.65 eV."]}, "run_times": {"this_property": ["Our DFT code, r²SCAN single point with density of states (8 atoms, 486 k-points, 2,890-point k-mesh for the density of states): 36 s on 16 vCPUs (AMD EPYC)."]}}